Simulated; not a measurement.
{"formula": "Pd8P2S", "space_group": "C2/m", "property": "plasma frequency and Fermi velocity", "method": {"name": "r²SCAN", "program": "The DFT code and BoltzTraP2 26.3.1", "known_error": "In our tests on 28 metals, its plasma frequencies missed the measured ones by 13% in the median and were mostly too high, most of all in the magnets Fe and FeSn, at 1.7 and 2.6 times the measured."}, "notes": ["BoltzTraP2 interpolated the bands from 2684 irreducible k-points. The sums over the Fermi surface are at 300 K, without spin–orbit coupling. The plasma frequency is Drude's, unscreened. All electrons are taken to have one mean free path λ, which isn't calculated. Correlations that make electrons heavier are left out."], "structure": {"cell": {"a": 15.086, "b": 3.966, "c": 5.792, "beta": 110.58}, "sites": [["Pd", "4i", 0.0889, 0, 0.4566], ["Pd", "4i", 0.1817, 0, 0.9714], ["Pd", "4i", 0.2982, 0, 0.6703], ["Pd", "4i", 0.4573, 0, 0.1961], ["P", "4i", 0.3248, 0, 0.3096], ["S", "2a", 0, 0, 0]], "relaxed_in": "r²SCAN", "starting_structure": "a calculated one from the Alexandria database"}, "values": {"plasma_frequency_eV": 3.55, "rms_fermi_velocity_1e5_m_per_s": 3.71, "resistivity_times_mean_free_path_1e-16_ohm_m2": 16.1, "lowest_plasma_frequency_eV": 2.67, "highest_plasma_frequency_eV": 3.99, "resistivity_times_mean_free_path_along_best_axis_1e-16_ohm_m2": 13.3, "resistivity_times_mean_free_path_along_worst_axis_1e-16_ohm_m2": 23.3}, "ground_state": {"method": "r²SCAN", "program": "dft", "energy_above_hull_meV_per_atom": 97, "magnetic_order": "none"}, "notes_on_the_results": {"notes": ["The plasma frequency is 3.99 eV at 25° from c, 3.84 along b and 2.67 at 23° from [101], with a root mean square of 3.55. On their own k-mesh, these sums have 0.52 states per eV and atom at the Fermi level.", "The resistivity times λ is 13.3 × 10⁻¹⁶ Ω m² at 23° from c, 14.5 along b and 23.3 at 21° from [101], with a harmonic mean of 16.1."]}, "run_times": {"this_property": ["r²SCAN single point with band energies, 9 runs (11 atoms, 336 k-points): from 12 s (bands at 320 k-points) to 42 s (bands at 894 k-points) on 16 vCPUs, summing to 4.2 min.", "BoltzTraP2, band interpolation and Boltzmann transport, 4 runs (11 atoms, 5 bands): from 4 s (137 irreducible k-points) to 45 s (2,684 irreducible k-points) on 4 vCPUs (AMD EPYC), summing to 61 s.", "Together these used 71 vCPU-minutes."]}}